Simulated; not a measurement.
{"formula": "La3Mg2SbO9", "space_group": "P2_1/c", "property": "Mössbauer parameters", "of": {"nucleus": "121Sb"}, "method": {"name": "r²SCAN", "program": "dft", "known_error": "In our tests its isomer shifts missed 16 measured ones by 0.5 mm/s on average, and its quadrupole couplings missed 83 measured ones of various elements, three of them Sb's, by 10% in the median."}, "notes": ["The parameters are for atoms at rest. Velocities are for the γ ray of 37.13 keV. The coupling is eQVzz, for the ground level's tabulated quadrupole moment Q of −543 mb (Stone, IAEA, INDC(NDS)-0833, 2021).", "The isomer shift is against InSb, from the density at the nucleus by a straight line that is fitted to the measured shifts of 16 sites. In our tests that line put InSb itself at +0.47 mm/s, and not at zero. How well it ranks similar crystals hasn't been tested.", "Spin–orbit coupling is left out, which can move the gradients at and beside Sb. In our tests it moved some heavy elements' by next to nothing, and Bi's in Bi₂Se₃ by over half.", "The remaining notes are on the crystal's structure and ground state.", "The gap in r²SCAN is typically 20 to 30% too narrow, by our tests."], "structure": {"cell": {"a": 7.983, "b": 5.673, "c": 18.61, "beta": 115.38}, "sites": [["La", "4e", 0.0823, 0.0304, 0.8413], ["La", "4e", 0.234, 0.545, 0.0046], ["La", "4e", 0.3902, 0.0401, 0.1553], ["Mg", "2a", 0, 0, 0], ["Mg", "2b", 0.5, 0, 0], ["Mg", "4e", 0.1706, 0.5059, 0.1701], ["Sb", "4e", 0.3334, -0.0004, 0.3325], ["O", "4e", 0.1123, 0.2049, 0.5728], ["O", "4e", 0.1204, 0.019, 0.361], ["O", "4e", 0.1329, 0.7068, 0.5995], ["O", "4e", 0.1958, 0.2042, 0.239], ["O", "4e", 0.2181, 0.7169, 0.2675], ["O", "4e", 0.2307, 0.5291, 0.4769], ["O", "4e", 0.4438, 0.2191, 0.9], ["O", "4e", 0.4568, 0.0168, 0.698], ["O", "4e", 0.4773, 0.704, 0.9254]], "relaxed_in": "r²SCAN", "starting_structure": "a guess, made by putting other elements into another crystal's structure, and relaxing or resizing it with learned potentials"}, "values": {"sites": {"Sb": {"isomer_shift_mm_per_s": 8.34, "quadrupole_coupling_mm_per_s": -0.44, "Vzz_1e21_V_per_m2": 1.0, "asymmetry": 0.53, "Vzz_axis": "at 61° to its shortest bond (to O)"}}}, "ground_state": {"method": "r²SCAN", "program": "dft", "energy_above_hull_meV_per_atom": 0, "magnetic_order": "none"}, "notes_on_the_results": {"notes": ["By Löwdin's projections, Sb's valence shell holds 0.96 s and 1.82 p electrons, of which the p orbital along the axis of Vzz holds 0.60 electrons, and the two across it 0.61 each on average. These counts move charge from anions to cations, so they compare only between sites with like neighbours, and to about 0.03 electron. In our tests an imbalance of under 0.2 electron followed the gradient poorly. In a few test crystals an s electron was worth about −19 mm/s of shift, and a p electron +1."]}, "run_times": {"this_property": ["r²SCAN single point with electric field gradients (60 atoms, 60 k-points): 37 s on 16 vCPUs (Intel Xeon).", "r²SCAN single point (60 atoms, 60 k-points): 93 s on 16 vCPUs (Intel Xeon).", "Together these used 35 vCPU-minutes."]}}